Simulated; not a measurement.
{"formula": "BaRuSi", "space_group": "Cmcm", "property": "magnetic moments under pressure", "method": {"name": "r²SCAN+rVV10, from cells of slightly less and more volume with the shape and atoms relaxed, at 0 K", "program": "dft", "known_error": "In our tests of r²SCAN on three strongly magnetic metals, the net moment's fall with pressure was within 12% of the measured one in two of them, but three times too small in YFe₂, and in 29 crystals whose d ln m/d ln V was 1 or more, another meta-GGA found no magnetic order in half, and typically differed by a factor of two in the rest."}, "notes": ["Its molecules, chains or layers are only weakly bound to one another, so the modulus, and any slope per GPa, is rough."], "caution": "Some of these results are doubtful; see the notes after them.", "structure": {"cell": {"a": 4.254, "b": 19.082, "c": 4.288}, "sites": [["Ba", "4c", 0, 0.1116, 0.25], ["Ru", "4c", 0, 0.7497, 0.25], ["Si", "4c", 0, 0.3031, 0.25]], "relaxed_in": "r²SCAN+rVV10", "starting_structure": "a calculated one from the Alexandria database"}, "values": {"log_moment_slope_with_log_volume": null, "hydrostatic_bulk_modulus_GPa": 15.4}, "ground_state": {"method": "r²SCAN+rVV10", "program": "dft", "energy_above_hull_meV_per_atom": 8, "magnetic_order": "ferromagnetic", "kind_of_order_is_decided_in_this_method": false}, "notes_on_the_results": {"notes": ["With 2% less and more volume (steps of 0.02 in ln V), and the shape and atoms relaxed, in the same magnetic order, the pressure changes by +0.31 and −0.30 GPa, which is a bulk modulus of 15.4 GPa. Each 1% of volume changes a by 0.11%, b by 0.85% and c by 0.04%.", "The integral of the spin density's size, which is 0.10 μB per atom, changes by +0.72% when squeezed and by −3.89% when stretched. Those make no single slope, as where the spin state changes. The squeezed side alone gives a d ln m/d ln V of −0.36 and the stretched side −1.94, and neither counts as a result.", "In this method a strain lowers the structure's energy, so it is mechanically unstable, and these results are for it with its symmetry kept.", "The remaining notes are on the crystal's structure and ground state.", "The crystal lies 8 meV per atom above another structure of this formula, one from OQMD in space group P4/nmm.", "The magnetic order is undecided, since no order with opposed spins was tried. DFT often gives a metal weak moments that the real one lacks, so this one's may not be real."]}, "run_times": {"this_property": ["r²SCAN+rVV10 relaxation in a fixed cell, 6 runs (6 atoms, 560 k-points, spin-polarised): from 13 s (1 step) to 53 s (3 steps) on 16 vCPUs, summing to 2.7 min."]}}